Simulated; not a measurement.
{"formula": "Ag2AuGe", "space_group": "F-43m", "property": "relaxed structure and formation energy", "method": {"name": "r²SCAN", "program": "dft", "known_error": "On alloys and other crystals with few anions or none in our tests, it missed measured formation enthalpies by 0.05 eV per atom and volumes by 1.5% on average. Its competing phases and elements may have used any of our builds. Put on one zero, their energies agreed within 0.13 meV per atom in nine of ten, but about one magnetic run in fifty ended in another state."}, "notes": ["A learned potential took the relaxation's first steps, and DFT finished it. No distortion of lower symmetry was looked for, except any that an order of spins or orbitals brings, so the crystal may be unstable against one.", "The values with spin–orbit coupling rest on a further run, with no atom moved. All the others leave it out.", "The hull is built from a list of measured and predicted phases of these elements, in the same method. Most of those were relaxed by a learned potential and then loosely by DFT, which in a few left the potential's cell as it was.", "In our tests the cohesive energies of 22 transition metals missed by 0.4 eV per atom on average, and a compound carries its elements' errors in proportion.", "The states at the Fermi level are averaged over about 0.1 eV.", "A label such as Ag1 counts that element's sites, in the structure's order.", "The formation energy is relative to fcc Ag, fcc Au and diamond Ge.", "Our list of phases has no other structure of this formula, so none was compared."], "caution": "Some of these results are doubtful; see the notes after them.", "structure": {"cell": {"a": 6.558}, "sites": [["Ag", "4a", 0, 0, 0], ["Ag", "4c", 0.25, 0.25, 0.25], ["Au", "4b", 0.5, 0.5, 0.5], ["Ge", "4d", 0.75, 0.75, 0.75]], "relaxed_in": "r²SCAN", "before_relaxation": {"source": "a calculated one from the Open Quantum Materials Database", "space_group": "F-43m", "cell": {"a": 6.634}, "sites": [["Ag", "4a", 0, 0, 0], ["Ag", "4c", 0.25, 0.25, 0.25], ["Au", "4b", 0.5, 0.5, 0.5], ["Ge", "4d", 0.75, 0.75, 0.75]]}}, "values": {"formation_energy_eV_per_atom": 0.102, "energy_above_hull_meV_per_atom": 152, "cohesive_energy_eV_per_atom": 3.16, "band_gap_eV": 0.0, "states_at_fermi_level_per_eV_per_atom": 0.19, "unenhanced_sommerfeld_coefficient_mJ_per_K2_per_mol_of_atoms": 0.46, "density_g_per_cm3": 11.43, "volume_Å3_per_atom": 17.63, "magnetic_order": "none", "formation_energy_with_spin_orbit_eV_per_atom": 0.103, "band_gap_with_spin_orbit_eV": 0.0, "states_at_fermi_level_with_spin_orbit_per_eV_per_atom": 0.19, "dimensions_of_bonding": 3, "is_polar": false, "nearest_neighbours_Å": {"Ag–Ag": 2.84, "Ag–Au": 2.84, "Ag–Ge": 2.84}, "neighbours": {"Ag1": "4 Ge at 2.84 Å, 4 Ag at 2.84 Å and 6 Au at 3.28 Å", "Ag2": "4 Ag at 2.84 Å, 4 Au at 2.84 Å and 6 Ge at 3.28 Å", "Au": "10 Ag (4 at 2.84 and 6 at 3.28 Å) and 4 Ge at 2.84 Å", "Ge": "10 Ag (4 at 2.84 and 6 at 3.28 Å) and 4 Au at 2.84 Å"}, "lowest_mixture_of_other_formulas": [{"formula": "Ag3Au", "space_group": "Pm-3m", "share_of_atoms": 0.4, "formation_energy_eV_per_atom": -0.059, "structure_is_from": "the Materials Project"}, {"formula": "Ag4Au3", "space_group": "Immm", "share_of_atoms": 0.35, "formation_energy_eV_per_atom": -0.074, "structure_is_from": "Alexandria"}, {"formula": "Ge", "share_of_atoms": 0.25}], "energy_above_that_mixture_meV_per_atom": 152}, "notes_on_the_results": {"notes": ["In a separate calculation of its elastic constants at 0 K, a strain lowered the structure's energy, so it came out mechanically unstable. These values are for it undistorted.", "No lower state came from starting with parallel spins."]}, "run_times": {"relaxation_and_ground_state": ["The learned potential PET-MAD, first guess at the structure, which DFT may not use (4 atoms): 12 s on 4 vCPUs (Intel Xeon).", "r²SCAN single point, 4 runs (4 atoms): from 4 s (432 k-points, light settings) to 7 s (432 k-points, spin-polarised, light settings) on 4 vCPUs (AMD EPYC), summing to 23 s.", "r²SCAN relaxation, 2 runs (4 atoms, 4 steps): 9 s (8×8×8 k-mesh) and 13 s (14×14×14 k-mesh) on 4 vCPUs (AMD EPYC).", "r²SCAN single point with band energies (4 atoms, 9×9×9 k-mesh, bands at 108 k-points): 10 s on 4 vCPUs (AMD EPYC).", "r²SCAN single point with density of states (4 atoms, 2,000 k-points): 11 s on 4 vCPUs (AMD EPYC).", "r²SCAN+SOC single point with density of states (4 atoms, 2,000 k-points): 14 s on 16 vCPUs (Intel Xeon).", "Together these used 8.9 vCPU-minutes."]}}